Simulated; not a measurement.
{"formula": "Ba3MgAg", "space_group": "Cmcm", "property": "electric field gradients and quadrupole couplings", "method": {"name": "r²SCAN", "program": "dft", "known_error": "In our tests on 74 crystals, 83 quadrupole couplings of various elements lay typically 10% from the measured ones, and within 25% four times in five, though small ones can be far off."}, "notes": ["The gradients are for atoms at rest. Vzz is the tensor's principal value of largest size. A coupling is the size of eQVzz/h, for the isotope's tabulated quadrupole moment Q (Stone, IAEA, INDC(NDS)-0833, 2021). A site's number counts its element's sites in the structure's order."], "caution": "Some of these results are doubtful; see the notes after them.", "values": {"sites": {"Ba1": {"Vzz_1e21_V_per_m2": -1.42, "asymmetry": 0.07, "isotope": "137Ba", "quadrupole_coupling_size_MHz": 8.1, "highest_NQR_line_MHz": 4.05}, "Ba2": {"Vzz_1e21_V_per_m2": -0.24, "asymmetry": 0.33, "isotope": "137Ba", "quadrupole_coupling_size_MHz": 1.38, "highest_NQR_line_MHz": 0.704}, "Ba3": {"Vzz_1e21_V_per_m2": 0.58, "asymmetry": 1.0, "isotope": "137Ba", "quadrupole_coupling_size_MHz": 3.32, "highest_NQR_line_MHz": 1.92}, "Mg": {"Vzz_1e21_V_per_m2": 0.07, "asymmetry": 0.31, "Vzz_axis": "along a", "isotope": "25Mg", "quadrupole_coupling_size_MHz": 0.319, "highest_NQR_line_MHz": 0.094}, "Ag": {"Vzz_1e21_V_per_m2": 2.13, "asymmetry": 0.72}}}, "structure": {"cell": {"a": 6.038, "b": 24.016, "c": 6}, "sites": [["Ba", "4c", 0, 0.075, 0.25], ["Ba", "4c", 0, 0.2496, 0.25], ["Ba", "4c", 0, 0.4215, 0.25], ["Mg", "4c", 0, 0.8405, 0.25], ["Ag", "4c", 0, 0.6615, 0.25]], "relaxed_in": "r²SCAN", "starting_structure": "a calculated one from the Alexandria database"}, "ground_state": {"method": "r²SCAN", "program": "dft", "energy_above_hull_meV_per_atom": 62, "magnetic_order": "none"}, "notes_on_the_results": {"notes": ["At Mg, a coarser mesh of k-points changes the gradient by 9%.", "At Ba1, Ba2, Ba3 and Ag, a coarser mesh of k-points may change the gradient by up to a quarter, or by 0.04 × 10²¹ V/m² where it is small.", "Where the asymmetry is near 1, Vzz's sign and axis say little."]}, "run_times": {"this_property": ["r²SCAN single point with electric field gradients, 2 runs (10 atoms): 18 s (448 k-points) and 33 s (896 k-points) on 16 vCPUs (AMD EPYC)."]}}